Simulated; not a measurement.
{"formula": "CrO3", "space_group": "Pnma", "property": "spin–orbit splittings at the band edges", "method": {"name": "r²SCAN with spin–orbit coupling", "program": "dft", "known_error": "In our tests on 11 semiconductors with no atom heavier than tellurium, r²SCAN's split-off energies were typically 5% under the measured ones (in Carrier and Wei, arXiv:cond-mat/0403409), while its gaps are usually too narrow, and its spin splittings have had only one test against measurement (Sakano et al., arXiv:1205.3005)."}, "notes": ["The bands, and so the gap, were made self-consistent with spin–orbit coupling, with no atom moved.", "The crystal has an inversion, which with time reversal keeps every level twofold, so no band's spins are split.", "Coordinates of k are in the reciprocal axes of the conventional cell.", "The remaining notes are on the crystal's structure and ground state.", "The gap in r²SCAN+rVV10 is typically 20 to 30% too narrow, by our tests."], "values": {"r²SCAN_gap_without_the_coupling_eV": 1.57, "r²SCAN_gap_with_the_coupling_eV": 1.57, "valence_top_at": "near k = (0.36, 0, 0.06)", "conduction_bottom_at": "Γ", "valence_spin_splitting_meV": 0, "valence_spin_splitting_coefficient_α_eV_Å": 0, "conduction_spin_splitting_meV": 0, "conduction_spin_splitting_coefficient_α_eV_Å": 0}, "measured": ["Measured on CrO3 (Ama2): optical gap 2.0 eV (crystalline)."], "structure": {"cell": {"a": 5.573, "b": 7.77, "c": 5.007}, "sites": [["Cr", "4c", 0.2366, 0.25, 0.0595], ["O", "4c", 0.0305, 0.25, 0.3165], ["O", "8d", 0.1988, 0.088, 0.8786]], "relaxed_in": "r²SCAN+rVV10", "starting_structure": "a calculated one from the Alexandria database"}, "ground_state": {"method": "r²SCAN+rVV10", "program": "dft", "energy_above_hull_meV_per_atom": 64, "magnetic_order": "none"}, "notes_on_the_results": {"notes": ["Without the coupling, neither edge is a threefold level that lies clear of the other bands, so no split-off energy is given.", "The remaining notes are on the crystal's structure and ground state.", "Another structure of this formula, one from the Materials Project in space group Ama2, lies 21 meV per atom below the crystal."]}, "run_times": {"this_property": ["r²SCAN single point, 2 runs (16 atoms): 9 s (54 k-points) and 16 s (180 k-points) on 4 vCPUs (Intel Xeon).", "r²SCAN single point with band energies (16 atoms, 54 k-points, bands at 72 k-points): 5 s on 16 vCPUs (AMD EPYC).", "r²SCAN single point with band energies (16 atoms, 54 k-points, bands at 15 k-points): 13 s on 4 vCPUs (Intel Xeon).", "r²SCAN+SOC single point with band energies (16 atoms, 54 k-points, with a search for the band edges over many further k-points): 11 s on 16 vCPUs (Intel Xeon).", "Together these used 6.8 vCPU-minutes."]}}